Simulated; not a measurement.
{"material": "amorphous Hf₀.₉Sc₀.₁O₁.₉₅ on GaP", "family": "amorphous insulators on silicon, germanium and other cubic channels", "design": {"channel": "GaP", "host": "Hf", "guest": "Sc", "share": 0.1, "nitrogen": 0}, "what": "one periodic stack of amorphous Hf₀.₉Sc₀.₁O₁.₉₅ and GaP(001), with two interfaces", "formula": "Ga48Hf36Sc4O90P40", "method": "A stack is periodic, with two abrupt interfaces on GaP(001), and has no native oxide, interlayer, hydrogen or fixed charge. Both of the channel's faces end in Ga. The insulator has just enough extra anions to take the electrons of the faces' cut bonds. The insulator was melted and quenched between the faces by the learned potential PET-MAD, with every mass set to 25 u, under restraints that keep the channel whole, its back bonds free of anions, the anions apart and the film unpolarised. Then r²SCAN relaxed it for up to about eight steps at one k-point, with the channel's inner planes held, and lined up the two sides by the potentials at their atoms. The insulator's edges are medians over 6 cells of the glass alone, which PET-MAD quenched and r²SCAN relaxed. They are from PBE0 with 1/ε∞ of exact exchange, in one snapshot of PET-MAD's zero-point and 300 K vibrations. The channel's edges are HSE06's at r²SCAN's lattice, with the valence edge raised as spin–orbit coupling raises r²SCAN's. The code is our DFT code, but for the channel's lattice and spin–orbit shift and the glass's ε∞, which are VASP's.", "check_against_measurements": {"summary": "This method failed its check, against internal photoemission from one group on 12 channels and photoemission from seven groups on silicon. Between channels, a change in the insulator's conduction edge over the channel's valence edge was 0.68 eV off (root mean square), where 0.5 was allowed and predicting no change gives 0.70. A change of insulator was 0.69 eV off for electrons, against 0.64, and 0.87 for holes, against 0.92. Without silica, both were about twice as far off as predicting no change. Against internal photoemission, the conduction edges of insulators other than silica lay 0.5 eV too low on silicon, on average, and 0.5 eV too high on germanium. Barriers for holes were 0.7 eV too high on average, and Al₂O₃'s and HfO₂'s on silicon 0.9 to 2.3 eV too high. Nine of the alloy channels weren't compared, SiGe among them. The channel's gap, which the barrier for electrons subtracts, is unchecked, as are the density, the permittivity and the bonds.", "properties": {}}, "caveats": ["The potential feels no long-range field, and it sets where the ions near the interface end up, and so the interface's dipole. Melting eight pairs again in r²SCAN moved their mean barriers by up to 0.7 eV, and the standard errors leave that out.", "A stack has a gap if r²SCAN gives it over 0.3 eV at its one k-point. The others are averaged in, and the mean is unsound if they are the majority.", "By our own rule, a cell is partly crystallised if its cations' strongest Bragg peak is over half a perfect crystal's. Glassy ones have 0.15 to 0.4 of it, and some lie between.", "The hybrid's gaps of these glasses can miss those of real films by about 2 eV either way. Silica's is 9.9 eV against a measured 8.9 (Afanas'ev and Stesmans, 2000)."], "this_stack": {"electron_barrier_ev": 1.301, "hole_barrier_ev": 2.523, "r2scan_gap_at_one_k_point_ev": 2.347}, "mean_of_all_stacks": {"electron_barrier_ev": 1.496, "hole_barrier_ev": 2.329, "percent_with_a_gap": 100.0}, "partly_crystallised": false, "strongest_bragg_peak_of_the_cations": 0.204, "mean_atom_of_the_channel_faces": {"bonds_to_insulator_anions": 2.0, "bonds_to_insulator_cations": 0.0, "bonds_along_the_face": 0.0, "share_with_under_four_bonds": 0.0}, "largest_force_left_ev_angstrom": 0.089, "quench_ps": 13.8, "structure_from_learned_potential": {"lattice_angstrom": [[10.9, 0.0, 0.0], [0.0, 10.9, 0.0], [0.0, 0.0, 29.657]], "sites_fractional": [["Ga", 0.0176, 0.0133, 0.4525], ["Ga", 0.2322, 0.2311, 0.4599], ["Ga", 0.9913, 0.4982, 0.4523], ["Ga", 0.2862, 0.7529, 0.4622], ["Ga", 0.4732, 0.9964, 0.4681], ["Ga", 0.7897, 0.2767, 0.4621], ["Ga", 0.5187, 0.4992, 0.4613], ["Ga", 0.7195, 0.7293, 0.4701], ["P", 0.1268, 0.3734, 0.4131], ["P", 0.3763, 0.1278, 0.4147], ["P", 0.1321, 0.8622, 0.4147], ["P", 0.3865, 0.6175, 0.4135], ["P", 0.6372, 0.3727, 0.415], ["P", 0.8831, 0.1357, 0.4124], ["P", 0.6194, 0.8782, 0.4228], ["P", 0.8624, 0.6325, 0.4147], ["Ga", 0.003, 0.2541, 0.3652], ["Ga", 0.2503, 0.9973, 0.3689], ["Ga", 0.9981, 0.7499, 0.3687], ["Ga", 0.2526, 0.501, 0.3678], ["Ga", 0.5034, 0.2514, 0.3689], ["Ga", 0.7485, 0.0008, 0.3715], ["Ga", 0.505, 0.7534, 0.3693], ["Ga", 0.7507, 0.5023, 0.3672], ["P", 0.125, 0.125, 0.3216], ["P", 0.375, 0.375, 0.3216], ["P", 0.125, 0.625, 0.3216], ["P", 0.375, 0.875, 0.3216], ["P", 0.625, 0.125, 0.3216], ["P", 0.875, 0.375, 0.3216], ["P", 0.625, 0.625, 0.3216], ["P", 0.875, 0.875, 0.3216], ["Ga", 0.0, 0.0, 0.2757], ["Ga", 0.25, 0.25, 0.2757], ["Ga", 0.0, 0.5, 0.2757], ["Ga", 0.25, 0.75, 0.2757], ["Ga", 0.5, 0.0, 0.2757], ["Ga", 0.75, 0.25, 0.2757], ["Ga", 0.5, 0.5, 0.2757], ["Ga", 0.75, 0.75, 0.2757], ["P", 0.125, 0.375, 0.2297], ["P", 0.375, 0.125, 0.2297], ["P", 0.125, 0.875, 0.2297], ["P", 0.375, 0.625, 0.2297], ["P", 0.625, 0.375, 0.2297], ["P", 0.875, 0.125, 0.2297], ["P", 0.625, 0.875, 0.2297], ["P", 0.875, 0.625, 0.2297], ["Ga", 0.0, 0.25, 0.1838], ["Ga", 0.25, 0.0, 0.1838], ["Ga", 0.0, 0.75, 0.1838], ["Ga", 0.25, 0.5, 0.1838], ["Ga", 0.5, 0.25, 0.1838], ["Ga", 0.75, 0.0, 0.1838], ["Ga", 0.5, 0.75, 0.1838], ["Ga", 0.75, 0.5, 0.1838], ["P", 0.125, 0.125, 0.1378], ["P", 0.375, 0.375, 0.1378], ["P", 0.125, 0.625, 0.1378], ["P", 0.375, 0.875, 0.1378], ["P", 0.625, 0.125, 0.1378], ["P", 0.875, 0.375, 0.1378], ["P", 0.625, 0.625, 0.1378], ["P", 0.875, 0.875, 0.1378], ["Ga", 0.0022, 0.0007, 0.094], ["Ga", 0.2511, 0.249, 0.0938], ["Ga", 0.0021, 0.5029, 0.0924], ["Ga", 0.2544, 0.7481, 0.0896], ["Ga", 0.5048, 0.9946, 0.0902], ["Ga", 0.7459, 0.2534, 0.0919], ["Ga", 0.5026, 0.5053, 0.0874], ["Ga", 0.7511, 0.7456, 0.0907], ["P", 0.13, 0.3764, 0.0498], ["P", 0.3783, 0.129, 0.0462], ["P", 0.127, 0.8814, 0.0463], ["P", 0.3799, 0.6335, 0.0381], ["P", 0.6355, 0.3777, 0.039], ["P", 0.8825, 0.1338, 0.0511], ["P", 0.6315, 0.8699, 0.0425], ["P", 0.8827, 0.6266, 0.0437], ["Ga", 0.9984, 0.2632, 0.0037], ["Ga", 0.2249, 0.0344, 0.0042], ["Ga", 0.9887, 0.7778, 0.9996], ["Ga", 0.2624, 0.4792, 0.0007], ["Ga", 0.486, 0.2645, 0.9988], ["Ga", 0.7819, 0.9944, 0.0073], ["Ga", 0.508, 0.7601, 0.9868], ["Ga", 0.799, 0.4748, 0.9951], ["O", 0.6302, 0.9084, 0.7941], ["Hf", 0.2067, 0.9743, 0.535], ["Hf", 0.462, 0.051, 0.615], ["O", 0.6146, 0.6529, 0.7208], ["Hf", 0.9213, 0.4861, 0.5515], ["Hf", 0.3988, 0.3272, 0.9025], ["O", 0.8912, 0.3968, 0.4898], ["O", 0.6006, 0.3805, 0.5965], ["O", 0.5298, 0.4406, 0.8858], ["Hf", 0.5921, 0.0329, 0.9237], ["Sc", 0.4525, 0.6153, 0.8825], ["O", 0.197, 0.0275, 0.704], ["O", 0.6054, 0.7005, 0.8556], ["O", 0.6551, 0.1458, 0.6034], ["O", 0.2046, 0.2849, 0.7871], ["O", 0.7438, 0.0815, 0.9563], ["O", 0.115, 0.074, 0.791], ["O", 0.598, 0.6208, 0.4959], ["O", 0.8959, 0.9033, 0.9741], ["Hf", 0.1535, 0.6321, 0.9118], ["Hf", 0.0573, 0.1776, 0.7356], ["O", 0.7752, 0.7184, 0.778], ["Hf", 0.3669, 0.9374, 0.7245], ["Hf", 0.2904, 0.3471, 0.5742], ["O", 0.5637, 0.6624, 0.9411], ["O", 0.5479, 0.648, 0.619], ["O", 0.4215, 0.2216, 0.5911], ["O", 0.2373, 0.003, 0.8585], ["O", 0.8491, 0.9142, 0.6063], ["O", 0.4262, 0.7979, 0.6738], ["Sc", 0.2917, 0.7024, 0.7954], ["O", 0.3635, 0.5159, 0.5894], ["O", 0.9016, 0.9919, 0.83], ["O", 0.2514, 0.9986, 0.9444], ["Hf", 0.58, 0.7173, 0.7881], ["O", 0.721, 0.9058, 0.7016], ["Hf", 0.2894, 0.1449, 0.8166], ["O", 0.4823, 0.9953, 0.869], ["O", 0.5082, 0.4048, 0.5168], ["O", 0.1607, 0.4966, 0.9536], ["Hf", 0.9293, 0.861, 0.5482], ["O", 0.1904, 0.2423, 0.6167], ["O", 0.0156, 0.5209, 0.6625], ["O", 0.0484, 0.8833, 0.6549], ["Hf", 0.9389, 0.6614, 0.8211], ["O", 0.5838, 0.255, 0.7776], ["O", 0.1217, 0.7351, 0.8419], ["Hf", 0.7394, 0.2754, 0.7424], ["O", 0.7135, 0.4487, 0.7709], ["O", 0.2705, 0.3034, 0.5127], ["O", 0.198, 0.697, 0.6171], ["O", 0.1132, 0.4483, 0.5796], ["O", 0.7475, 0.1057, 0.7804], ["O", 0.9968, 0.316, 0.851], ["O", 0.0419, 0.5691, 0.5057], ["Hf", 0.1229, 0.5264, 0.7237], ["Hf", 0.6196, 0.7628, 0.6663], ["O", 0.9042, 0.359, 0.9651], ["Hf", 0.1225, 0.1056, 0.9115], ["O", 0.0866, 0.7059, 0.7076], ["O", 0.7994, 0.7634, 0.5207], ["O", 0.7866, 0.5413, 0.9383], ["O", 0.3137, 0.7169, 0.9262], ["Hf", 0.7347, 0.3113, 0.632], ["Hf", 0.8061, 0.9223, 0.768], ["O", 0.4724, 0.9067, 0.9536], ["O", 0.806, 0.5618, 0.8537], ["O", 0.0491, 0.9382, 0.8968], ["Hf", 0.0759, 0.887, 0.7225], ["O", 0.2978, 0.9903, 0.5945], ["O", 0.4321, 0.7898, 0.7597], ["O", 0.3443, 0.8971, 0.4899], ["O", 0.0371, 0.7164, 0.9471], ["Hf", 0.5704, 0.2363, 0.5435], ["O", 0.2913, 0.4821, 0.8757], ["Hf", 0.8603, 0.9589, 0.9045], ["O", 0.4971, 0.0789, 0.5218], ["Hf", 0.3535, 0.6414, 0.6438], ["Hf", 0.1574, 0.4059, 0.8362], ["O", 0.2259, 0.2428, 0.879], ["Hf", 0.5776, 0.0823, 0.814], ["Hf", 0.3511, 0.8889, 0.9], ["O", 0.4097, 0.0539, 0.7766], ["O", 0.032, 0.533, 0.868], ["Sc", 0.1271, 0.0526, 0.6331], ["O", 0.7055, 0.0819, 0.8679], ["O", 0.2884, 0.5497, 0.6939], ["O", 0.725, 0.224, 0.5139], ["O", 0.7551, 0.5358, 0.5649], ["O", 0.1884, 0.539, 0.788], ["O", 0.2173, 0.8599, 0.767], ["O", 0.9393, 0.1377, 0.8997], ["Hf", 0.7479, 0.0123, 0.6455], ["O", 0.8943, 0.3429, 0.6006], ["O", 0.7636, 0.4119, 0.6878], ["Hf", 0.7265, 0.6923, 0.9027], ["O", 0.7371, 0.1792, 0.6825], ["O", 0.5997, 0.9194, 0.6244], ["O", 0.8134, 0.687, 0.6696], ["O", 0.4406, 0.0546, 0.6788], ["O", 0.4784, 0.5628, 0.8061], ["O", 0.063, 0.0182, 0.5728], ["Hf", 0.7889, 0.5723, 0.7271], ["Hf", 0.8662, 0.1822, 0.8361], ["O", 0.9518, 0.5549, 0.7614], ["O", 0.919, 0.9691, 0.4975], ["O", 0.0032, 0.1715, 0.6654], ["O", 0.8736, 0.7833, 0.8708], ["O", 0.1083, 0.3442, 0.7075], ["O", 0.9149, 0.255, 0.7681], ["O", 0.5, 0.1946, 0.9405], ["O", 0.1509, 0.0923, 0.4841], ["O", 0.11, 0.1542, 0.9771], ["O", 0.699, 0.8711, 0.9196], ["O", 0.3744, 0.3731, 0.9712], ["Hf", 0.0517, 0.3425, 0.6404], ["O", 0.9407, 0.0155, 0.7299], ["Hf", 0.0801, 0.9152, 0.8293], ["Hf", 0.8767, 0.4262, 0.8917], ["Hf", 0.1653, 0.6331, 0.5532], ["O", 0.7564, 0.3218, 0.8568], ["O", 0.4461, 0.2304, 0.8442], ["O", 0.9735, 0.6646, 0.5801], ["Sc", 0.5852, 0.4067, 0.8196], ["Hf", 0.577, 0.5423, 0.562], ["O", 0.1191, 0.8138, 0.5325], ["Hf", 0.9912, 0.704, 0.6461], ["O", 0.3739, 0.7654, 0.8481], ["O", 0.9748, 0.8234, 0.7791], ["O", 0.2976, 0.6483, 0.5106]]}, "structure_after_r2scan": {"lattice_angstrom": [[10.9, 0.0, 0.0], [0.0, 10.9, 0.0], [0.0, 0.0, 29.657]], "sites_fractional": [["Ga", 0.0147, 0.008, 0.452], ["Ga", 0.227, 0.2253, 0.4603], ["Ga", 0.9859, 0.4912, 0.4528], ["Ga", 0.2801, 0.7464, 0.4619], ["Ga", 0.4668, 0.9911, 0.468], ["Ga", 0.7808, 0.2712, 0.4624], ["Ga", 0.5139, 0.4967, 0.4602], ["Ga", 0.7158, 0.7257, 0.4703], ["P", 0.1244, 0.3703, 0.4135], ["P", 0.3735, 0.1255, 0.4148], ["P", 0.1308, 0.859, 0.4142], ["P", 0.3834, 0.6154, 0.4128], ["P", 0.6344, 0.3709, 0.4143], ["P", 0.8802, 0.1332, 0.4128], ["P", 0.6169, 0.8762, 0.4231], ["P", 0.8607, 0.6298, 0.4153], ["Ga", 0.0006, 0.2519, 0.3655], ["Ga", 0.2489, 0.9957, 0.3687], ["Ga", 0.9961, 0.7474, 0.3685], ["Ga", 0.25, 0.4986, 0.3676], ["Ga", 0.5011, 0.2493, 0.3687], ["Ga", 0.7467, 0.9987, 0.3715], ["Ga", 0.5038, 0.7525, 0.3694], ["Ga", 0.7496, 0.5008, 0.3672], ["P", 0.125, 0.125, 0.3216], ["P", 0.375, 0.375, 0.3216], ["P", 0.125, 0.625, 0.3216], ["P", 0.375, 0.875, 0.3216], ["P", 0.625, 0.125, 0.3216], ["P", 0.875, 0.375, 0.3216], ["P", 0.625, 0.625, 0.3216], ["P", 0.875, 0.875, 0.3216], ["Ga", 0.0, 0.0, 0.2757], ["Ga", 0.25, 0.25, 0.2757], ["Ga", 0.0, 0.5, 0.2757], ["Ga", 0.25, 0.75, 0.2757], ["Ga", 0.5, 0.0, 0.2757], ["Ga", 0.75, 0.25, 0.2757], ["Ga", 0.5, 0.5, 0.2757], ["Ga", 0.75, 0.75, 0.2757], ["P", 0.125, 0.375, 0.2297], ["P", 0.375, 0.125, 0.2297], ["P", 0.125, 0.875, 0.2297], ["P", 0.375, 0.625, 0.2297], ["P", 0.625, 0.375, 0.2297], ["P", 0.875, 0.125, 0.2297], ["P", 0.625, 0.875, 0.2297], ["P", 0.875, 0.625, 0.2297], ["Ga", 0.0, 0.25, 0.1838], ["Ga", 0.25, 0.0, 0.1838], ["Ga", 0.0, 0.75, 0.1838], ["Ga", 0.25, 0.5, 0.1838], ["Ga", 0.5, 0.25, 0.1838], ["Ga", 0.75, 0.0, 0.1838], ["Ga", 0.5, 0.75, 0.1838], ["Ga", 0.75, 0.5, 0.1838], ["P", 0.125, 0.125, 0.1378], ["P", 0.375, 0.375, 0.1378], ["P", 0.125, 0.625, 0.1378], ["P", 0.375, 0.875, 0.1378], ["P", 0.625, 0.125, 0.1378], ["P", 0.875, 0.375, 0.1378], ["P", 0.625, 0.625, 0.1378], ["P", 0.875, 0.875, 0.1378], ["Ga", 0.0001, 0.0014, 0.0936], ["Ga", 0.2499, 0.2491, 0.0937], ["Ga", 0.9999, 0.504, 0.0923], ["Ga", 0.2518, 0.749, 0.0898], ["Ga", 0.5025, 0.9951, 0.0901], ["Ga", 0.7441, 0.2542, 0.092], ["Ga", 0.5008, 0.5046, 0.0875], ["Ga", 0.7488, 0.7463, 0.0906], ["P", 0.1247, 0.374, 0.0498], ["P", 0.3728, 0.1265, 0.0453], ["P", 0.1213, 0.8789, 0.0455], ["P", 0.3745, 0.6309, 0.0386], ["P", 0.6295, 0.3752, 0.0387], ["P", 0.8778, 0.1329, 0.0507], ["P", 0.626, 0.868, 0.042], ["P", 0.8777, 0.6252, 0.043], ["Ga", 0.9919, 0.2624, 0.0029], ["Ga", 0.2168, 0.0332, 0.0035], ["Ga", 0.9791, 0.7787, 0.9984], ["Ga", 0.2556, 0.4781, 0.0008], ["Ga", 0.4787, 0.2625, 0.9977], ["Ga", 0.7729, 0.9955, 0.0066], ["Ga", 0.4979, 0.7567, 0.9868], ["Ga", 0.7911, 0.4722, 0.9948], ["O", 0.6102, 0.8999, 0.792], ["Hf", 0.2027, 0.9642, 0.5344], ["Hf", 0.4479, 0.0459, 0.6157], ["O", 0.5965, 0.6461, 0.7201], ["Hf", 0.9123, 0.4776, 0.5515], ["Hf", 0.3829, 0.3199, 0.9026], ["O", 0.8832, 0.3903, 0.4898], ["O", 0.5835, 0.3776, 0.5958], ["O", 0.5123, 0.4339, 0.8851], ["Hf", 0.5785, 0.0255, 0.9238], ["Sc", 0.4336, 0.6085, 0.8825], ["O", 0.1787, 0.0111, 0.7017], ["O", 0.5865, 0.6943, 0.8549], ["O", 0.6368, 0.1423, 0.6033], ["O", 0.1891, 0.2804, 0.7879], ["O", 0.7246, 0.0815, 0.957], ["O", 0.1007, 0.0678, 0.7902], ["O", 0.5917, 0.6186, 0.4947], ["O", 0.8892, 0.9079, 0.9733], ["Hf", 0.1352, 0.6261, 0.9119], ["Hf", 0.0371, 0.1653, 0.7349], ["O", 0.7564, 0.7093, 0.7778], ["Hf", 0.3481, 0.9294, 0.7247], ["Hf", 0.2718, 0.3365, 0.5756], ["O", 0.5457, 0.6568, 0.9402], ["O", 0.5312, 0.6401, 0.6177], ["O", 0.4061, 0.2164, 0.5918], ["O", 0.221, 0.9967, 0.8579], ["O", 0.8333, 0.9256, 0.6017], ["O", 0.4101, 0.7886, 0.6736], ["Sc", 0.2723, 0.6934, 0.7953], ["O", 0.3363, 0.51, 0.5885], ["O", 0.8873, 0.9839, 0.8284], ["O", 0.2356, 0.9909, 0.9438], ["Hf", 0.5605, 0.7085, 0.7873], ["O", 0.7078, 0.8956, 0.7004], ["Hf", 0.2727, 0.14, 0.8167], ["O", 0.4664, 0.9886, 0.8689], ["O", 0.5006, 0.4024, 0.5151], ["O", 0.1469, 0.497, 0.9559], ["Hf", 0.9233, 0.855, 0.548], ["O", 0.1715, 0.2265, 0.6166], ["O", 0.9989, 0.5055, 0.663], ["O", 0.0235, 0.8693, 0.6538], ["Hf", 0.9206, 0.6523, 0.8203], ["O", 0.5643, 0.2442, 0.7768], ["O", 0.1024, 0.7261, 0.8409], ["Hf", 0.7198, 0.2671, 0.7421], ["O", 0.6934, 0.4401, 0.7706], ["O", 0.2617, 0.298, 0.5135], ["O", 0.1828, 0.6876, 0.6187], ["O", 0.0952, 0.435, 0.5805], ["O", 0.73, 0.0966, 0.7803], ["O", 0.9773, 0.3085, 0.8502], ["O", 0.0377, 0.5591, 0.5064], ["Hf", 0.1066, 0.5113, 0.7237], ["Hf", 0.6017, 0.756, 0.6654], ["O", 0.8949, 0.3563, 0.9643], ["Hf", 0.1067, 0.0972, 0.9109], ["O", 0.0734, 0.6918, 0.7075], ["O", 0.791, 0.7565, 0.5221], ["O", 0.7698, 0.535, 0.9379], ["O", 0.2953, 0.7112, 0.9257], ["Hf", 0.7154, 0.3058, 0.6317], ["Hf", 0.7881, 0.9135, 0.7673], ["O", 0.4574, 0.9006, 0.9533], ["O", 0.7871, 0.5529, 0.8531], ["O", 0.035, 0.9287, 0.8954], ["Hf", 0.0574, 0.8727, 0.7212], ["O", 0.2865, 0.98, 0.5949], ["O", 0.4112, 0.7802, 0.7593], ["O", 0.3395, 0.8895, 0.4894], ["O", 0.0151, 0.7121, 0.9452], ["Hf", 0.5545, 0.2333, 0.5429], ["O", 0.2731, 0.4754, 0.8761], ["Hf", 0.8467, 0.9477, 0.9033], ["O", 0.4795, 0.0757, 0.522], ["Hf", 0.3378, 0.6305, 0.6444], ["Hf", 0.1388, 0.3989, 0.8369], ["O", 0.2085, 0.2364, 0.8791], ["Hf", 0.5598, 0.072, 0.8137], ["Hf", 0.3351, 0.8827, 0.8996], ["O", 0.3906, 0.0455, 0.7766], ["O", 0.0133, 0.5251, 0.8688], ["Sc", 0.1085, 0.0393, 0.6317], ["O", 0.6909, 0.069, 0.8674], ["O", 0.2717, 0.5365, 0.6939], ["O", 0.7077, 0.2163, 0.5124], ["O", 0.7447, 0.5282, 0.5638], ["O", 0.1687, 0.5301, 0.7881], ["O", 0.1974, 0.8514, 0.7671], ["O", 0.924, 0.1276, 0.8989], ["Hf", 0.7332, 0.0076, 0.6449], ["O", 0.8751, 0.3341, 0.6007], ["O", 0.7432, 0.4045, 0.6879], ["Hf", 0.7076, 0.6846, 0.902], ["O", 0.719, 0.1729, 0.6823], ["O", 0.5848, 0.913, 0.6242], ["O", 0.7984, 0.6751, 0.6688], ["O", 0.425, 0.0463, 0.6795], ["O", 0.4592, 0.5548, 0.8057], ["O", 0.0547, 0.0087, 0.5703], ["Hf", 0.7695, 0.5637, 0.7267], ["Hf", 0.8487, 0.1727, 0.8356], ["O", 0.9331, 0.5453, 0.7606], ["O", 0.9144, 0.953, 0.4946], ["O", 0.9824, 0.157, 0.6643], ["O", 0.8539, 0.7759, 0.8691], ["O", 0.0925, 0.3289, 0.7066], ["O", 0.8964, 0.2451, 0.7667], ["O", 0.4853, 0.1883, 0.9398], ["O", 0.1472, 0.0853, 0.484], ["O", 0.1019, 0.1522, 0.9761], ["O", 0.6868, 0.8623, 0.922], ["O", 0.3658, 0.3716, 0.9708], ["Hf", 0.0329, 0.3272, 0.64], ["O", 0.9244, 0.0045, 0.7297], ["Hf", 0.0649, 0.9073, 0.8279], ["Hf", 0.857, 0.418, 0.8909], ["Hf", 0.1607, 0.6226, 0.5535], ["O", 0.7371, 0.3107, 0.8561], ["O", 0.4303, 0.2235, 0.8443], ["O", 0.9636, 0.6558, 0.5796], ["Sc", 0.5652, 0.3962, 0.8191], ["Hf", 0.5687, 0.5389, 0.5604], ["O", 0.1149, 0.8038, 0.533], ["Hf", 0.9776, 0.687, 0.646], ["O", 0.3552, 0.7579, 0.8476], ["O", 0.9564, 0.813, 0.7782], ["O", 0.2916, 0.6426, 0.5104]]}, "definitions": "The barrier for holes is the channel's valence edge less the insulator's, and that for electrons is the insulator's conduction edge less the channel's. By our own rule, the glass's valence edge passes over one filled level for every 20 anions, which in oxides usually puts it 0.2 to 0.7 eV under the highest, and with nitrogen can put it further. Its conduction edge passes over up to as many empty levels that are spread over fewer than ten atoms.", "run_times": ["r²SCAN and HSE06 on the channel's crystal in our DFT code (8 atoms): 15 s on 16 vCPUs (AMD EPYC).", "melt, quench and vibrations of the glass with PET-MAD, 6 runs (106 atoms): 2,211 to 2,326 s each on 4 vCPUs (AMD EPYC).", "r²SCAN relaxation of the glass in our DFT code, 6 runs (106 atoms): 157 to 809 s each on 16 vCPUs (AMD EPYC, Intel Xeon).", "levels of the glass in our DFT code, once with HSE06 and twice with dielectric-dependent PBE0, 6 runs (106 atoms): 526 to 819 s each on 16 vCPUs (AMD EPYC, Intel Xeon).", "melt and quench of the insulator on the channel with PET-MAD, 10 runs (218 atoms): 744 to 1,340 s each on 16 vCPUs (AMD EPYC, Intel Xeon).", "r²SCAN relaxation of the stack in our DFT code, 10 runs (218 atoms): 202 to 871 s each on 16 vCPUs (AMD EPYC, Intel Xeon)."]}